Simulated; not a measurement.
{"step": "Si(CH3)2(CHCH2)* → Si(CH3)(CHCH2)* + CH3*", "face": "η₂-CuAl(001)", "about": "Part of a network of reactions for the thermal atomic layer deposition of CuAl on itself. The slab was cut from the crystal at rev-vdW-DF2's lattice (a = 12.064, b = 4.085, c = 6.914 Å), and is 11.3 Å thick, with its lowest 70% of atoms held and Al and Cu outermost. That cell is monoclinic, with β = 124.9°. In rev-vdW-DF2 it had the lowest surface energy of 43 endings of 6 low-index faces that aren't polar, each in its smallest cell, at chemical potentials midway between those of the film's equilibria with its two neighbouring solids. In rev-vdW-DF2's tests of this slab with Cl, CO and an adatom, a finer k-mesh than the energies' moved an energy of adsorption by up to 0.02 eV (1.6%), a wider cell (where the site was the same) by 0.01 eV (1.1%), and more held layers by 0.05 eV (3.6%), where the percentages are of those energies' mean size. The film is taken to be this form of the crystal, though it may grow in another, or be amorphous.", "method": "Plane-wave PAW DFT in our DFT code. rev-vdW-DF2 made the structures and vibrations, from starts that learned potentials proposed, and r²SCAN+rVV10, optB88-vdW and RPBE are single points on those structures. optB88-vdW is close kin to rev-vdW-DF2, so their agreement shows little, and RPBE has no dispersion, so it binds large fragments too weakly. A star marks what is adsorbed. Each fragment is alone in its cell on a clean face, where a film that grows is crowded and rough. Energies are electronic, with no zero-point energy unless they say so. The slab is Al60Cu55, with its lowest 80 atoms held, in a cell of 1.23 nm² by 30 Å, with a dipole correction. Its k-mesh is 2×2 shifted for structures and 3×3 shifted for energies, which are extrapolated from a Gaussian smearing of 0.2 eV. Each energy had a search for lower electronic states. rev-vdW-DF2's also tested for a magnet, and the other methods have spin only where it found one. Wavenumbers are with the slab held still, so by the reduced mass the stretch of a bond to one of its atoms is too low, by up to about half where that atom is much the lighter. Reactants and products are each at their lowest found, and apart, from runs that aren't among those timed here. Atoms count as bonded within 1.22 times the sum of their covalent radii plus 0.1 Å, and hollows of different stacking aren't told apart.", "search": "The learned potential PET-MAD began 18 scans and 40 guesses with the bonds half made, and refined the lowest, which it also tried at 24 other places. Another learned potential climbed from 32 copies of the lowest tops. DFT tried 4 of the lowest paths, and a lower one may exist. Moves between sites and conformers are taken to be faster than the step. One calculator jumped between all these structures, which is the likely cause of any warning on its trajectory's energy.", "known_errors": ["Against 15 barriers of small molecules on Ru, Rh, Ir and NiAl, derived from measurements (three are those of functionals that match molecular beams, one of them RPBE), the mean absolute error was 0.41 eV (46% of the mean size) in rev-vdW-DF2, 0.50 (55%) in r²SCAN+rVV10, 0.35 (39%) in optB88-vdW and 0.16 (18%) in RPBE. On average rev-vdW-DF2 put the 7 from the gas 0.56 eV (77%) too low, the 5 splittings on the surface 0.29 eV (31%) too low and the 3 recombinations 0.28 eV (22%) too high. In rev-vdW-DF2, 29 differences between them of over 0.2 eV (0.87 on average) were 58% off, and 86% had the right sign. So rev-vdW-DF2 missed our pass mark (0.2 eV and 25%, with differences under 50% off and 85% right in sign). RPBE met it. Trends between faces are barely tested. No measured case had a halogen, a precursor or a large ligand, or was on Mo or a silicide.", "A random 162 steps were searched again on PET-MAD alone, about three times as hard and from another seed. In rev-vdW-DF2 its top was over 0.1 eV lower (about 14% of a typical barrier) in 24, and that much higher in 11. Only 10 of the lower ones were converged saddles that lead to the products, and those were at most 0.5 eV lower.", "As a test of the program alone, VASP made r²SCAN+rVV10 single points on the same structures for 1099 steps of smaller fragments without spin. Its barriers differed from our DFT code's by a mean 0.004 eV (0.6% of their mean size), and by at most 0.03."], "outcome": "The top is a saddle that was converged on DFT's forces, with a negative curvature along its mode. DFT relaxations from its two sides gave the structures before and after it. Those could stop at 0.05 eV/Å, so either may be a shelf and no true minimum.", "top_above_the_reactants_eV": {"rev-vdW-DF2": 1.15, "r²SCAN+rVV10": 1.28, "optB88-vdW": 1.14, "RPBE": 1.2, "range": "0.14 eV, 12% of their mean size (0.14 eV without RPBE)"}, "reaction_energy_eV": {"rev-vdW-DF2": 0.2, "r²SCAN+rVV10": 0.26, "optB88-vdW": 0.22, "RPBE": 0.18, "range": "0.08 eV, 37% of their mean size (0.06 eV without RPBE)", "signs": "agree"}, "rates": {"about": "By transition-state theory, at kT/h over the highest in free energy of the top and the two sides, with no tunnelling, diffusion or count of equivalent paths. Where two fragments meet, a constant is per site, and is to be multiplied by both coverages. The adsorbate's atoms vibrate harmonically on a rigid slab, with imaginary modes and those under 50 cm⁻¹ raised to that, which understates the entropy of what is loosely bound.", "°C": [200, 300, 400], "forward": {"rev-vdW-DF2_zero_point_change_to_the_top_eV": -0.07, "rev-vdW-DF2_prefactor_over_the_top_at_300_°C_per_s": "6.0e+12", "log10_rate_constant_per_s": {"rev-vdW-DF2": [1.2, 3.3, 4.7], "r²SCAN+rVV10": [-0.2, 2.1, 3.8], "optB88-vdW": [1.3, 3.3, 4.8], "RPBE": [0.6, 2.8, 4.3], "range": [1.5, 1.2, 1.0], "range_without_RPBE": [1.5, 1.2, 1.0]}}, "backward": {"rev-vdW-DF2_zero_point_change_to_the_top_eV": -0.02, "rev-vdW-DF2_prefactor_over_the_top_at_300_°C_per_s": "2.1e+12", "log10_rate_constant_per_s": {"rev-vdW-DF2": [2.5, 4.2, 5.4], "r²SCAN+rVV10": [1.6, 3.5, 4.8], "optB88-vdW": [2.7, 4.4, 5.6], "RPBE": [1.7, 3.5, 4.9], "range": [1.1, 0.9, 0.8], "range_without_RPBE": [1.1, 0.9, 0.8]}}}, "in_rev-vdW-DF2": {"apart": {"Si(CH3)2(CHCH2)*": "C to 1 Al (×2); Si to 1 Al", "Si(CH3)(CHCH2)*": "C to 1 Al (×2); Si to 2 Al and 1 Cu", "CH3*": "C to 1 Al"}, "along_the_path": {"before": {"eV_against_the_top_on_the_structures_mesh": -0.97, "parting_Si6–C11_Å": 1.9, "bonded": "C to 1 Al (×2); Si to 1 Al and 1 Cu"}, "top": {"eV_against_the_top_on_the_structures_mesh": 0.0, "parting_Si6–C11_Å": 3.54, "bonded": "C to 1 Al (×3); Si to 2 Al and 1 Cu"}, "after": {"eV_against_the_top_on_the_structures_mesh": -0.72, "parting_Si6–C11_Å": 4.78, "bonded": "C to 1 Al (×3); Si to 2 Al and 1 Cu"}}, "at_the_top": {"bonds_to_the_slab_Å": {"C1–Al(s)": [2.02], "C4–Al(s)": [2.05], "Si6–Cu(s)": [2.28], "Si6–Al(s)": [2.56, 2.76], "C11–Al(s)": [2.02]}, "own_bonds_Å": {"C1–C4": 1.53, "C4–Si6": 1.89, "Si6–C7": 1.9}, "bader_charge_e": -2.23, "bader_charges_e": {"C1": -0.61, "C4": -1.3, "Si6": 1.1, "C7": -0.69, "C11": -0.67}, "work_function_eV": {"clean": 4.09, "with_it": 4.21}, "d_band_centre_of_the_bonded_atoms_when_clean_eV": -3.45, "largest_move_of_a_slab_atom_Å": 1.04, "wavenumbers_cm-1": "73 80 103 109 134 144 162 195 227 262 326 413 434 463 561 582 607 622 667 701 748 796 973 979 1068 1142 1167 1210 1369 1377 1389 1395 1397 2850 2873 2900 2900 2925 2950 2993 2998 3015", "structure_Å": "C1 0.00 0.00 2.04; H2 -0.40 1.02 2.25; H3 0.76 -0.20 2.83; C4 -1.12 -1.04 2.06; H5 -1.77 -0.96 2.95; Si6 -0.54 -2.81 1.81; C7 -0.90 -3.89 3.33; H8 -0.37 -3.50 4.20; H9 -0.60 -4.94 3.17; H10 -1.98 -3.87 3.55; C11 2.95 -2.78 2.38; H12 2.73 -1.81 2.84; H13 2.73 -3.57 3.12; H14 4.04 -2.84 2.19; Al(s) 0.90 0.22 0.24; Al(s) -2.24 -1.20 0.34; Cu(s) -1.36 -3.60 -0.17; Al(s) 1.78 -3.11 0.76"}}, "doubts": ["Some of these results are doubtful; see the notes after them."], "notes_on_the_results": {"doubts": ["On a rigid slab the saddle has no imaginary mode, so its lowest one is left out of the rates.", "The top moves an atom of the slab by 1.04 Å, so it doesn't simply lie on the face as that was cut."]}, "run_times": ["a search for a fragment's poses with the learned potential PET-MAD (129 atoms): 1,078 s on 16 vCPUs (Intel Xeon).", "a search for a step's saddles with the learned potential PET-MAD (129 atoms): 2,561 s on 16 vCPUs (AMD EPYC).", "rev-vdW-DF2 search for a saddle and its ends in our DFT code, with the learned potential PET-MAD choosing the steps, 2 runs (129 atoms): 1,326 to 1,532 s each on 16 vCPUs (AMD EPYC, Intel Xeon).", "rev-vdW-DF2 relaxation of a slab in our DFT code (115 atoms): 109 s on 16 vCPUs (Intel Xeon).", "rev-vdW-DF2 single point on a slab in our DFT code, with a search for lower electronic states, 3 runs (115 to 129 atoms): 36 to 521 s each on 16 vCPUs (AMD EPYC).", "r²SCAN+rVV10 single point on a slab in our DFT code, with a search for lower electronic states, 2 runs (115 to 129 atoms): 228 to 493 s each on 16 vCPUs (AMD EPYC, Intel Xeon).", "optB88-vdW single point on a slab in our DFT code, with a search for lower electronic states, 2 runs (115 to 129 atoms): 83 to 135 s each on 16 vCPUs (AMD EPYC, Intel Xeon).", "RPBE single point on a slab in our DFT code, with a search for lower electronic states, 2 runs (115 to 129 atoms): 65 to 85 s each on 16 vCPUs (AMD EPYC).", "searches for saddles and their ends with a learned potential, and not DFT (129 atoms): 22 s on one shared H100.", "rev-vdW-DF2 force constants of an adsorbate by finite differences in our DFT code, 3 runs (129 atoms): 957 to 2,559 s each on 16 vCPUs (AMD EPYC, Intel Xeon)."]}